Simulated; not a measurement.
{"formula": "Au2PdSn", "space_group": "F-43m", "property": "Mössbauer parameters", "of": {"nucleus": "197Au"}, "method": {"name": "r²SCAN", "program": "dft", "known_error": "In our tests on ten salts, and no alloy, its splittings missed the measured ones by 0.4 mm/s on average, and by as much where they were small."}, "notes": ["The values leave out spin–orbit coupling."], "structure": {"cell": {"a": 6.601}, "sites": [["Au", "4a", 0, 0, 0], ["Au", "4c", 0.25, 0.25, 0.25], ["Pd", "4b", 0.5, 0.5, 0.5], ["Sn", "4d", 0.75, 0.75, 0.75]], "relaxed_in": "r²SCAN", "starting_structure": "a calculated one from the Open Quantum Materials Database"}, "values": {"sites": {"Au1": {"isomer_shift_mm_per_s": null, "quadrupole_splitting_mm_per_s": 0}, "Au2": {"isomer_shift_mm_per_s": null, "quadrupole_splitting_mm_per_s": 0}}}, "ground_state": {"method": "r²SCAN", "program": "dft", "energy_above_hull_meV_per_atom": 103, "magnetic_order": "none"}, "notes_on_the_results": {"notes": ["The parameters are for atoms at rest. They are calculated with harder PAW data than usual. Velocities are for the γ ray of 77.3 keV. A site's number counts its element's sites in the structure's order.", "At Au1 the isomer shift comes out as +0.88 mm/s.", "At Au2 the isomer shift comes out as −0.03 mm/s.", "By Löwdin's projections, Au1's d orbitals hold 9.69 electrons; Au2's d orbitals hold 9.75 electrons. These counts move charge from anions to cations, so they compare only between sites with like neighbours, and to about 0.03 electron.", "The isomer shift is against a source in Pt, from the density at the nucleus by a straight line that is fitted to the measured shifts of 12 sites. It misses those by nearly a fifth of their range, so the shift isn't given as a value."]}, "run_times": {"this_property": ["r²SCAN single point with electric field gradients, 2 runs (4 atoms, 800 eV cutoff): 28 s (5,488 k-points) and 60 s (24×24×24 k-mesh) on 4 vCPUs (Intel Xeon).", "r²SCAN single point (4 atoms, 14×14×14 k-mesh): 13 s on 4 vCPUs (Intel Xeon).", "Together these used 6.7 vCPU-minutes."]}}